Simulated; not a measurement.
{"material": "Pm-3m NdB₆(111) on Pnnm Pd₂B(101)", "family": "joints between two conductors", "design": {"substrate": "Pd2B", "film": "NdB6", "fit": 1}, "method": "One abrupt interface between two stoichiometric slabs in vacuum, at 0 K, with the film strained to the substrate. Indices are on the axes of each space group's standard setting. Each crystal was relaxed beforehand in r²SCAN+rVV10 in VASP. The learned potential PET-MAD ranked its faces and endings, and with D3 chose the arrangement, and but for magnetic metals and some other magnets set the film's thinning and inner displacements and each slab's far face, which DFT holds as they are. r²SCAN+rVV10 in our DFT code (PAW, 480 eV, dipole correction) relaxed up to 6 Å on each side of the interface, and the same atoms of each slab alone, for up to three pairs of endings. The values are those of the pair with the highest work of separation less the cost of its two cuts, which is the potential's less what the bare slabs gain in DFT.", "check_against_measurements": {"summary": "The works were compared with published values for 30 pairs. The 6 pairs of solid elements, whose values rest on estimated surface energies, were 0.27 J/m² off (root mean square), but the 24 of a metal on a carbide, nitride or boride, mostly measured as liquid drops and then raised by 28% (the median by which the solid metals' calculated surface energies exceed their liquids' measured surface tensions), were 1.3 J/m² too high on average, and their differences hardly beat predicting none (1.15 against 1.26 J/m²). The work functions of 41 faces, nearly all of elements, were 0.31 eV off, and 0.11 eV too low on average. Works between other compounds, and the distance, are unchecked. About a fifth of the library was added after this comparison: most of its magnets, ordered alloys and semimetals, every crystal of over 24 atoms, and those with Pr, Nd or a noble gas.", "properties": {"work of separation": {"bar": "missed, with an error in a change of 1.18 J/m², against a bar of 0.45 and 1.44 for predicting no change", "least_change_taken_as_resolved": "1.45 J/m²"}, "contact potential": {"bar": "missed, with an error in a change of 0.41 eV, against a bar of 0.30 and 0.82 for predicting no change", "least_change_taken_as_resolved": "0.45 eV"}}}, "warnings": ["The 4f electrons of Nd are held in the core, as for a trivalent atom, by pslibrary's PAW files with an added f projector that was set by agreement with VASP.", "Nothing tests how far the two crystals would react in time, or whether this interface could be grown. Other faces, endings or oxygen contents can give very different values."], "substrate": {"formula": "Pd2B", "space_group": "Pnnm", "lattice_lengths_A": [4.702, 5.133, 3.137], "face": "(101)", "cells_in_the_ending": 1, "outer_planes_before_relaxing": "Pd₂, B₂ at 0.7 Å, Pd₂ at 1.3 Å, Pd₂ at 2.6 Å", "on_the_relaxed_bare_face": "each element's outermost atom lies at a depth of 0.0 Å for Pd and 0.4 Å for B", "bare_work_function_eV": 5.19}, "film": {"formula": "NdB6", "space_group": "Pm-3m", "lattice_lengths_A": [4.124, 4.124, 4.124], "face": "(111)", "cells_in_the_ending": 1, "outer_planes_before_relaxing": "B₃, Nd at 0.5 Å, B₃ at 1.0 Å, B₃ at 2.4 Å", "on_the_relaxed_bare_face": "each element's outermost atom lies at a depth of 0.0 Å for B and 0.5 Å for Nd", "note": "The lattice lengths are the unstrained crystal's, and the bare levels the strained film's.", "bare_work_function_eV": 4.13}, "fit": "2 cells of NdB₆(111) on 2 of Pd₂B(101), with [10-1] along [10-1], in 58.0 Å² and 130 atoms; the film is strained by +1.6% and −3.1% in the plane and +0.5% along its normal", "values": {"work_of_separation_J_per_m2": 2.29, "shortest_distance_across_A": 1.76, "contact_potential_eV": -1.06}, "standard_errors": {}, "definitions": {"work_of_separation_J_per_m2": "The energy to part the interface into two relaxed slabs, with the film still strained.", "shortest_distance_across_A": "The shortest distance between an atom of the substrate and one of the film.", "contact_potential_eV": "The film's work function less the substrate's, on the bare faces that join."}, "search": ["the learned potential PET-MAD, with D3's dispersion, relaxed 32 placings, and has a work of separation of 2.04 J/m² for this one", "Pd₂B ends, before relaxing and in one cell of its face, in Pd₂, B₂ at 0.7 Å, Pd₂ at 1.3 Å, Pd₂ at 2.6 Å", "NdB₆ ends, before relaxing and in one cell of its face, in B₃, Nd at 0.5 Å, B₃ at 1.0 Å, B₃ at 2.4 Å", "the potential has no spin, and was given La in place of Nd"], "other_endings": [], "bonding": "shortest distance across 1.76 Å (B–B, the film's atom first); contacts within 1.17 times their covalent radii and 0.7 Å of both atoms' shortest: B–B 3.4 per nm² at 1.76–1.92 Å, B–Pd 12.1 per nm² at 2.09–2.38 Å, Nd–B 1.7 per nm² at 2.83 Å, Nd–Pd 1.7 per nm² at 2.85 Å", "structure": {"cell_A": [[0.0, 5.652, 0.0], [-10.265, 0.0, 0.0], [0.0, 0.0, 38.4]], "symbols": "Pd Pd B B Pd Pd Pd Pd B B Pd Pd Pd Pd B B Pd Pd Pd Pd B B Pd Pd Pd Pd B B Pd Pd Pd Pd B B Pd Pd Pd Pd B B Pd Pd Pd Pd B B Pd Pd Pd Pd B B Pd Pd Pd Pd B B Pd Pd B B B Nd B B B B B B Nd B B B B B B Nd B B B B B B Nd B B B B B B Nd B B B B B B Nd B B B B B B Nd B B B B B B Nd B B B B B B Nd B B B B B B Nd B B B", "substrate_atoms": 60, "positions_from_the_learned_potential_A": [[-3.32, 0.34, 7.42], [-4.38, 3.16, 7.42], [-5.14, 1.28, 7.79], [-2.57, 4.11, 7.79], [-1.74, 2.33, 8.47], [-0.82, 5.15, 8.47], [-3.31, 4.25, 9.83], [-4.38, 1.42, 9.82], [-5.13, 5.21, 10.42], [-2.57, 2.39, 10.42], [-1.77, 0.57, 11.1], [-0.79, 3.39, 11.1], [-3.36, 2.49, 12.38], [-4.33, 5.32, 12.38], [-5.13, 3.48, 13.04], [-2.57, 0.66, 13.04], [-1.77, 4.47, 13.7], [-0.8, 1.65, 13.7], [-3.38, 0.72, 14.99], [-4.34, 3.56, 14.99], [-5.13, 1.74, 15.67], [-2.58, 4.55, 15.69], [-1.83, 2.69, 16.2], [-0.76, 5.53, 16.17], [-3.46, 4.56, 17.68], [-4.28, 1.83, 17.67], [-5.01, 0.1, 18.53], [-2.84, 2.83, 18.93], [-1.8, 0.96, 18.54], [-0.86, 3.76, 18.62], [-8.45, 0.34, 7.42], [-9.51, 3.16, 7.42], [-0.0, 1.28, 7.79], [-7.7, 4.11, 7.79], [-6.87, 2.33, 8.47], [-5.95, 5.15, 8.47], [-8.45, 4.25, 9.83], [-9.51, 1.42, 9.82], [-10.26, 5.21, 10.42], [-7.71, 2.39, 10.42], [-6.9, 0.57, 11.1], [-5.93, 3.39, 11.1], [-8.5, 2.49, 12.38], [-9.47, 5.32, 12.38], [0.0, 3.48, 13.04], [-7.7, 0.66, 13.04], [-6.9, 4.47, 13.7], [-5.93, 1.65, 13.7], [-8.48, 0.78, 14.99], [-9.43, 3.59, 14.97], [-0.02, 1.8, 15.64], [-7.65, 4.64, 15.66], [-6.91, 2.76, 16.23], [-5.85, 5.56, 16.29], [-8.54, 4.69, 17.62], [-9.47, 1.8, 17.6], [-0.05, 5.59, 18.13], [-7.78, 2.86, 18.18], [-6.89, 1.11, 18.63], [-6.02, 3.89, 18.69], [-4.82, 1.82, 30.97], [-1.08, 5.45, 30.97], [-4.82, 3.42, 30.98], [-1.82, 2.62, 30.55], [-4.03, 0.64, 30.21], [-2.54, 5.45, 30.23], [-4.03, 4.6, 30.21], [-3.02, 4.6, 28.74], [-4.52, 5.45, 28.72], [-3.02, 0.65, 28.74], [-0.06, 5.45, 28.19], [-2.29, 3.49, 27.74], [-0.77, 2.62, 27.75], [-2.3, 1.76, 27.74], [-1.27, 1.76, 26.31], [-2.79, 2.63, 26.3], [-1.27, 3.48, 26.31], [-3.48, 5.45, 25.78], [-0.56, 0.66, 25.31], [-4.16, 2.63, 25.31], [-0.56, 4.59, 25.3], [-4.67, 1.76, 23.88], [-1.07, 5.46, 23.87], [-4.66, 3.48, 23.86], [-1.72, 2.64, 23.23], [-3.97, 0.65, 22.88], [-2.44, 5.47, 22.88], [-3.95, 4.58, 22.85], [-2.91, 4.63, 21.43], [-4.44, 5.46, 21.38], [-2.94, 0.69, 21.44], [-5.04, 2.54, 20.97], [-2.19, 3.54, 20.41], [-0.7, 2.63, 20.5], [-2.22, 1.82, 20.46], [-9.96, 4.65, 30.97], [-6.22, 2.62, 30.97], [-9.95, 0.59, 30.98], [-6.95, 5.45, 30.55], [-9.16, 3.47, 30.21], [-7.67, 2.62, 30.23], [-9.16, 1.77, 30.21], [-8.15, 1.77, 28.74], [-9.66, 2.62, 28.72], [-8.15, 3.48, 28.74], [-5.2, 2.62, 28.19], [-7.43, 0.66, 27.74], [-5.9, 5.45, 27.75], [-7.43, 4.59, 27.74], [-6.4, 4.59, 26.31], [-7.93, 5.45, 26.3], [-6.4, 0.66, 26.31], [-8.61, 2.63, 25.78], [-5.68, 3.49, 25.3], [-9.3, 5.45, 25.31], [-5.69, 1.77, 25.31], [-9.8, 4.61, 23.87], [-6.19, 2.62, 23.87], [-9.81, 0.68, 23.9], [-6.83, 5.43, 23.27], [-9.07, 3.5, 22.87], [-7.56, 2.63, 22.91], [-9.09, 1.79, 22.92], [-8.06, 1.72, 21.5], [-9.57, 2.61, 21.42], [-8.04, 3.45, 21.42], [-10.2, 5.47, 20.99], [-7.39, 0.55, 20.58], [-5.78, 5.45, 20.28], [-7.33, 4.57, 20.42]], "relaxed_positions_A": [[-3.32, 0.34, 7.42], [-4.38, 3.16, 7.42], [-5.14, 1.28, 7.79], [-2.57, 4.11, 7.79], [-1.74, 2.33, 8.47], [-0.82, 5.15, 8.47], [-3.31, 4.25, 9.83], [-4.38, 1.42, 9.82], [-5.13, 5.21, 10.42], [-2.57, 2.39, 10.42], [-1.77, 0.57, 11.1], [-0.79, 3.39, 11.1], [-3.36, 2.49, 12.38], [-4.33, 5.32, 12.38], [-5.13, 3.48, 13.04], [-2.57, 0.66, 13.04], [-1.77, 4.47, 13.7], [-0.8, 1.65, 13.7], [-3.37, 0.71, 15.0], [-4.34, 3.57, 14.99], [-5.12, 1.76, 15.67], [-2.59, 4.55, 15.7], [-1.81, 2.7, 16.2], [-0.77, 5.53, 16.19], [-3.47, 4.55, 17.69], [-4.22, 1.82, 17.66], [-5.02, 0.09, 18.45], [-2.87, 2.86, 19.01], [-1.77, 0.98, 18.58], [-0.88, 3.74, 18.63], [-8.45, 0.34, 7.42], [-9.51, 3.16, 7.42], [-0.0, 1.28, 7.79], [-7.7, 4.11, 7.79], [-6.87, 2.33, 8.47], [-5.95, 5.15, 8.47], [-8.45, 4.25, 9.83], [-9.51, 1.42, 9.82], [-10.26, 5.21, 10.42], [-7.71, 2.39, 10.42], [-6.9, 0.57, 11.1], [-5.93, 3.39, 11.1], [-8.5, 2.49, 12.38], [-9.47, 5.32, 12.38], [0.0, 3.48, 13.04], [-7.7, 0.66, 13.04], [-6.9, 4.47, 13.7], [-5.93, 1.65, 13.7], [-8.47, 0.78, 14.99], [-9.43, 3.58, 14.97], [-0.02, 1.78, 15.63], [-7.65, 4.63, 15.65], [-6.88, 2.77, 16.25], [-5.86, 5.58, 16.32], [-8.56, 4.67, 17.6], [-9.45, 1.8, 17.59], [-0.06, 5.59, 18.14], [-7.78, 2.86, 18.17], [-6.87, 1.11, 18.68], [-6.03, 3.9, 18.72], [-4.87, 1.85, 30.98], [-1.13, 5.47, 30.98], [-4.87, 3.44, 30.98], [-1.87, 2.64, 30.56], [-4.08, 0.67, 30.22], [-2.59, 5.47, 30.23], [-4.08, 4.62, 30.22], [-3.07, 4.62, 28.75], [-4.58, 5.47, 28.73], [-3.07, 0.67, 28.75], [-0.12, 5.47, 28.2], [-2.34, 3.51, 27.75], [-0.82, 2.65, 27.76], [-2.35, 1.78, 27.75], [-1.32, 1.79, 26.31], [-2.85, 2.65, 26.3], [-1.32, 3.51, 26.32], [-3.53, 5.48, 25.79], [-0.6, 0.69, 25.33], [-4.2, 2.65, 25.34], [-0.6, 4.6, 25.31], [-4.7, 1.77, 23.92], [-1.1, 5.48, 23.88], [-4.69, 3.51, 23.9], [-1.73, 2.67, 23.21], [-4.0, 0.67, 22.92], [-2.46, 5.5, 22.92], [-3.98, 4.6, 22.89], [-2.93, 4.64, 21.47], [-4.48, 5.48, 21.42], [-2.97, 0.71, 21.48], [-5.06, 2.57, 21.05], [-2.18, 3.57, 20.46], [-0.72, 2.65, 20.56], [-2.22, 1.83, 20.48], [-10.01, 4.67, 30.98], [-6.27, 2.65, 30.98], [-10.0, 0.62, 30.98], [-7.0, 5.47, 30.56], [-9.21, 3.49, 30.22], [-7.72, 2.65, 30.23], [-9.22, 1.8, 30.22], [-8.2, 1.79, 28.75], [-9.71, 2.65, 28.73], [-8.2, 3.5, 28.75], [-5.25, 2.64, 28.2], [-7.48, 0.69, 27.75], [-5.95, 5.47, 27.76], [-7.48, 4.61, 27.75], [-6.46, 4.61, 26.31], [-7.98, 5.48, 26.3], [-6.46, 0.68, 26.32], [-8.66, 2.65, 25.79], [-5.72, 3.52, 25.32], [-9.34, 5.47, 25.34], [-5.73, 1.78, 25.33], [-9.83, 4.62, 23.89], [-6.22, 2.65, 23.9], [-9.84, 0.7, 23.92], [-6.88, 5.46, 23.32], [-9.08, 3.53, 22.9], [-7.57, 2.64, 22.94], [-9.1, 1.8, 22.95], [-8.06, 1.73, 21.54], [-9.58, 2.63, 21.46], [-8.03, 3.47, 21.47], [-10.08, 5.48, 20.96], [-7.39, 0.55, 20.62], [-5.8, 5.46, 20.36], [-7.31, 4.57, 20.47]], "largest_force_eV_per_A": 0.022}, "run_times": ["structure search with the learned potential PET-MAD and D3 (130 atoms): 227 s on 16 vCPUs (AMD EPYC).", "r²SCAN+rVV10 relaxation of a slab in our DFT code, 3 runs (60 to 130 atoms): 82 to 392 s each on 16 vCPUs (Intel Xeon).", "r²SCAN+rVV10 single point of a slab in our DFT code, 3 runs (60 to 130 atoms): 53 to 428 s each on 16 vCPUs (Intel Xeon)."]}